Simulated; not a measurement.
{"formula": "RbAgSrCl4", "space_group": "P2_1/m", "property": "effective masses", "method": {"name": "r²SCAN+rVV10 without spin–orbit coupling or phonons, as the bare bands' conductivity masses, averaged over each edge's carriers at 300 K", "program": "The DFT code and BoltzTraP2 26.3.1", "known_error": "In our tests against HSE06 with spin–orbit coupling, r²SCAN's mean masses were 8% off for the electrons of 12 semiconductors and 13% off for the holes of nine, which were mostly too light."}, "notes": ["A carrier's mass is the harmonic mean over directions.", "The distance to the next band is the least at one k-point, among the states within 0.1 eV of the edge.", "Coordinates of k are in the reciprocal axes of the conventional cell.", "The remaining notes are on the crystal's structure and ground state.", "r²SCAN+rVV10 puts Cu's and Ag's filled d levels too high, so such a compound's gap is typically 1 to 2 eV too narrow, and can close."], "values": {"electron_mass_mₑ": 0.47, "electron_masses_by_direction_mₑ": {"at 13° from c": 0.45, "along b": 0.46, "at 13° from the normal to the bc plane": 0.51}, "electron_density_of_states_mass_mₑ": 0.46, "effective_density_of_conduction_states_at_300_K_per_cm3": 7.9e+18, "conduction_bottom_at": "Γ", "distance_to_the_next_conduction_band_eV": 1.38, "hole_mass_mₑ": 2.2, "hole_masses_by_direction_mₑ": {"along b": 0.79, "at 9° from the normal to the bc plane": 15, "at 9° from c": 29}, "hole_density_of_states_mass_mₑ": 5.9, "effective_density_of_valence_states_at_300_K_per_cm3": 3.6e+20, "valence_top_at": "zone-boundary point k = (0.5, 0, 0)", "distance_to_the_next_valence_band_eV": 0.02}, "structure": {"cell": {"a": 6.993, "b": 6.843, "c": 8.923, "beta": 109.58}, "sites": [["Rb", "2e", 0.2691, 0.25, 0.4471], ["Ag", "2e", 0.7406, 0.25, 0.807], ["Sr", "2e", 0.2692, 0.25, 0.9433], ["Cl", "2e", 0.9449, 0.25, 0.6301], ["Cl", "2e", 0.9652, 0.25, 0.0985], ["Cl", "4f", 0.4705, 0.5126, 0.7839]], "relaxed_in": "r²SCAN+rVV10", "starting_structure": "a calculated one from the Alexandria database"}, "ground_state": {"method": "r²SCAN+rVV10", "program": "dft", "energy_above_hull_meV_per_atom": 73, "magnetic_order": "none"}, "run_times": {"this_property": ["r²SCAN+rVV10 single point with band energies, 6 runs (14 atoms, 24 k-points): from 10 s (bands at 42 k-points) to 36 s (bands at 320 k-points) on 16 vCPUs, summing to 1.8 min.", "r²SCAN+rVV10 single point with band energies (14 atoms, 24 k-points, bands at 1 k-point): 21 s on 4 vCPUs (Intel Xeon).", "BoltzTraP2, band interpolation and Boltzmann transport (14 atoms, 5 bands, 519 irreducible k-points): 12 s on 4 vCPUs (AMD EPYC).", "Together these used 30 vCPU-minutes."]}}